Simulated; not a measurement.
{"formula": "TaNb6W", "space_group": "P4/mmm", "property": "plasma frequency and Fermi velocity", "method": {"name": "r²SCAN", "program": "The DFT code and BoltzTraP2 26.3.1", "known_error": "In our tests on 28 metals, its plasma frequencies missed the measured ones by 13% in the median and were mostly too high, most of all in the magnets Fe and FeSn, at 1.7 and 2.6 times the measured."}, "notes": ["BoltzTraP2 interpolated the bands from 904 irreducible k-points. The sums over the Fermi surface are at 300 K, without spin–orbit coupling. The plasma frequency is Drude's, unscreened. All electrons are taken to have one mean free path λ, which isn't calculated. Correlations that make electrons heavier are left out."], "structure": {"cell": {"a": 4.641, "c": 6.581}, "sites": [["Ta", "1a", 0, 0, 0], ["Nb", "1b", 0, 0, 0.5], ["Nb", "1c", 0.5, 0.5, 0], ["Nb", "4i", 0, 0.5, 0.2552], ["W", "1d", 0.5, 0.5, 0.5]], "relaxed_in": "r²SCAN", "starting_structure": "a calculated one from the Open Quantum Materials Database"}, "values": {"plasma_frequency_eV": 7.97, "rms_fermi_velocity_1e5_m_per_s": 6.0, "resistivity_times_mean_free_path_1e-16_ohm_m2": 4.95, "lowest_plasma_frequency_eV": 7.85, "highest_plasma_frequency_eV": 8.22, "resistivity_times_mean_free_path_along_best_axis_1e-16_ohm_m2": 4.79, "resistivity_times_mean_free_path_along_worst_axis_1e-16_ohm_m2": 5.03}, "ground_state": {"method": "r²SCAN", "program": "dft", "energy_above_hull_meV_per_atom": 19, "magnetic_order": "none"}, "notes_on_the_results": {"notes": ["The plasma frequency is 7.85 eV in the ab plane and 8.22 along c, with a root mean square of 7.97. On their own k-mesh, these sums have 1.20 states per eV and atom at the Fermi level.", "The resistivity times λ is 5.03 × 10⁻¹⁶ Ω m² in the ab plane and 4.79 along c, with a harmonic mean of 4.95."]}, "run_times": {"this_property": ["r²SCAN single point with band energies, 2 runs (8 atoms, 294 k-points): 13 s (bands at 60 k-points) and 16 s (bands at 144 k-points) on 4 vCPUs (AMD EPYC).", "r²SCAN single point with band energies, 5 runs (8 atoms, 294 k-points): from 9 s (bands at 356 k-points) to 16 s (bands at 904 k-points) on 16 vCPUs (AMD EPYC), summing to 56 s.", "BoltzTraP2, band interpolation and Boltzmann transport, 4 runs (8 atoms, 10 bands): from 13 s (60 irreducible k-points) to 17 s (904 irreducible k-points) on 4 vCPUs (Intel Xeon), summing to 57 s.", "Together these used 21 vCPU-minutes."]}}